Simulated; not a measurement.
{"formula": "CaMnIn4S8", "space_group": "R3m", "property": "Bader charges", "method": {"name": "r²SCAN, with Bader's analysis of the density", "program": "our DFT code", "known_error": "In our tests on over 100 crystals, our DFT code's and VASP's mean charges of an element differed by 0.01 e in the median, and by about 0.3 e at most, in perchlorates, where our DFT code's match a calculation with all the electrons."}, "notes": ["Sites are numbered by element in the order of the structure's list, and are given only where an element's atoms differ by 0.05 e or more.", "A Bader charge is not an oxidation state: in a salt it's usually smaller, and in an alloy it also counts how the atoms share the space.", "Our own script averages the atoms' charges, and gives any maximum of the density on a bond between two like atoms of a non-metal or metalloid to those atoms.", "Electrons between the atoms, as in an electride, count as an atom's unless the density has a maximum there.", "The remaining notes are on the crystal's structure and ground state.", "r²SCAN can give a metal moments that are too large, or that the real one lacks, and can choose the wrong order."], "caution": "The crystal's structure or ground state is in some doubt; see the notes after the results.", "values": {"mean_charges_e": {"Ca": 1.51, "Mn": 1.31, "In": 1.44, "S": -1.07}, "charges_of_unlike_sites_e": {"In1": 1.34, "In2": 1.47, "S1": -1.1, "S2": -0.99, "S3": -1.01, "S4": -1.15}, "mean_basin_volumes_Å3": {"Ca": 14.9, "Mn": 11.8, "In": 16.8, "S": 29.6}}, "structure": {"cell": {"a": 7.788, "c": 18.86}, "sites": [["Ca", "3a", 0, 0, 0], ["Mn", "3a", 0, 0, 0.376], ["In", "3a", 0, 0, 0.7606], ["In", "9b", 0.162, 0.838, 0.2148], ["S", "3a", 0, 0, 0.1398], ["S", "3a", 0, 0, 0.624], ["S", "9b", 0.1531, 0.8469, 0.4657], ["S", "9b", 0.1852, 0.8148, 0.9602]], "relaxed_in": "r²SCAN", "starting_structure": "a calculated one from the Alexandria database"}, "ground_state": {"method": "r²SCAN", "program": "our DFT code", "energy_above_hull_meV_per_atom": 65, "magnetic_order": "antiferromagnetic"}, "notes_on_the_results": {"notes": ["The remaining notes are on the crystal's structure and ground state.", "The ground state's bands, in r²SCAN, touch or overlap only slightly, and that functional can close a real gap."]}, "run_times": {"this_property": ["Our DFT code, r²SCAN single point with Bader charges (28 atoms, 200 k-points, spin-polarised): 5.1 min on 16 vCPUs (AMD EPYC)."]}}